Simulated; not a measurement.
{"formula": "LaYbS3", "space_group": "Cmcm", "property": "magnetic ground state among collinear orders", "method": {"name": "r²SCAN", "program": "dft", "known_error": "On compounds of Ce, Yb and the actinides in our tests, it told rightly whether a magnet has a net moment or is an antiferromagnet in 29 of 41, and gave moments to 30 of 43 that have no magnetic order. Its competing phases and elements may have used any of our builds. Put on one zero, their energies agreed within 0.13 meV per atom in nine of ten, but about one magnetic run in fifty ended in another state."}, "notes": ["The moments are spins alone, and a site's is that within a sphere whose radius is about 0.4 of its atom's shortest bond.", "A label such as S1 counts that element's sites, in the structure's order.", "The values with spin–orbit coupling rest on a further run, with no atom moved and the spins started along c. All the others leave it out.", "r²SCAN binds trivalent Yb too weakly, by about 0.6 eV for each Yb atom beyond its usual error, and divalent YbCl₂ by 0.4, in our tests against measurement. It also puts Yb's filled 4f levels too high, which narrows the gap of a compound of divalent Yb or closes it.", "r²SCAN can give a metal moments that are too large, or that the real one lacks, and can choose the wrong order."], "caution": "Some of these results are doubtful; see the notes after them.", "structure": {"cell": {"a": 3.954, "b": 12.639, "c": 9.584}, "sites": [["La", "4c", 0, 0.2535, 0.25], ["Yb", "4a", 0, 0, 0], ["S", "4c", 0, 0.9164, 0.25], ["S", "8f", 0, 0.3586, 0.5636]], "relaxed_in": "r²SCAN", "starting_structure": "a measured one from the Crystallography Open Database"}, "values": {"magnetic_order": "antiferromagnetic", "kind_of_order_is_decided_in_this_method": true, "net_moment_μB_per_formula_unit": 0.0, "site_moments_μB": {"Yb": [0.73, -0.73], "S1": [0.04, -0.04, 0.0]}, "with_spin_orbit": {"sizes_of_spin_moments_μB": {"Yb": 0.65}}, "without_it_on_the_same_k_points": {"sizes_of_spin_moments_μB": {"Yb": 0.73}}, "list_of_orders": [{"order": "the ground state's order (spins opposed in all of the Yb–Yb pairs at 3.95 Å, half at 4.79 Å and half at 6.62 Å)", "energy_meV_per_magnetic_atom": -16.6}, {"order": "spins opposed in all of the Yb–Yb pairs at 3.95 Å, none at 4.79 Å and half at 6.62 Å", "energy_meV_per_magnetic_atom": -15.3}, {"order": "spins opposed in all of the Yb–Yb pairs at 3.95 Å, all at 4.79 Å and half at 6.62 Å", "energy_meV_per_magnetic_atom": -14.9}, {"order": "spins opposed in none of the Yb–Yb pairs at 3.95 Å, all at 4.79 Å and all at 6.62 Å", "energy_meV_per_magnetic_atom": -1.7}, {"order": "parallel spins", "energy_meV_per_magnetic_atom": 0}]}, "ground_state": {"method": "r²SCAN", "program": "dft", "energy_above_hull_meV_per_atom": 52}, "notes_on_the_results": {"notes": ["By their coarse meshes of k-points, the list's energies can be several meV off.", "Spins are opposed in all of the Yb–Yb pairs at 3.95 Å and in half at 4.79 Å. The spins form (111) layers 1.8 Å apart, two up and two down.", "This is the lowest state found from ten collinear starts. The list's distances and energies, per Yb, are from rougher runs with fewer k-points, on the structure relaxed from parallel spins. With the full k-points, and relaxed only where that promised a gain, this state lies 16.5 meV per Yb below parallel spins. Relaxing this order promised next to no gain, so its structure is the one to which the parallel start relaxed. The list leaves out further states, from −1.4 up.", "With an open 4f shell on Yb, the crystal may really have a gap: in our tests r²SCAN left none in NaYbS₂, to which HSE06 gave 2.2 eV.", "Spin–orbit coupling takes the ground state's density of states at the Fermi level from 0.16 to 0.23 per eV per atom."]}}